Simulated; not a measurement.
{"formula": "MgTi3V5O16", "space_group": "P1", "property": "effective masses", "method": {"name": "r²SCAN+U without spin–orbit coupling or phonons, as the bare bands' conductivity masses, averaged over each edge's carriers at 300 K", "program": "The DFT code and BoltzTraP2 26.3.1"}, "notes": ["A carrier's mass is the harmonic mean over directions.", "The distance to the next band is the least at one k-point, among the states within 0.1 eV of the edge.", "A density-of-states mass is that of one band with both spins which would hold as many carriers.", "The moments are held in their order, which a real crystal may have lost at 300 K. Another order, even of nearly the same energy, can halve or double a heavy mass.", "Values are capped at 50 mₑ. A heavier mass is only rough, and the interpolation's noise can make it far too light.", "These masses can depend strongly on the U, and with the same U two codes differed by a quarter in one of our tests. Real carriers in such a crystal may hop as small polarons, which are left out.", "Coordinates of k are in the reciprocal axes of the conventional cell.", "The remaining notes are on the crystal's structure and ground state.", "In our tests on oxides, the gap in r²SCAN with a U missed measured ones by 0.5 eV on average, and was about as often too wide as too narrow.", "r²SCAN+U can choose the wrong magnetic order, or give one to a crystal that really has none."], "caution": "Some of these results are doubtful; see the notes after them.", "structure": {"cell": {"a": 5.85, "b": 5.882, "c": 9.174, "alpha": 89.85, "beta": 89.1, "gamma": 60.39}, "sites": [["Mg", "1a", -0.0027, 0.0032, -0.0005], ["Ti", "1a", 0.4995, 0.0009, 0.8099], ["Ti", "1a", 0.8734, 0.777, 0.3301], ["Ti", "1a", 1.0043, 0.5145, 0.822], ["V", "1a", 0.0183, 0.9961, 0.5898], ["V", "1a", 0.3388, 0.3288, 0.1046], ["V", "1a", 0.3489, 0.8341, 0.3129], ["V", "1a", 0.5198, 0.4937, 0.8095], ["V", "1a", 0.8123, 0.3128, 0.3348], ["O", "1a", 0.0004, 0.9849, 0.2106], ["O", "1a", 0.0084, 0.4711, 0.217], ["O", "1a", 0.1478, 0.1285, 0.4458], ["O", "1a", 0.1541, 0.6994, 0.4437], ["O", "1a", 0.1851, 0.1885, 0.9472], ["O", "1a", 0.1898, 0.629, 0.9464], ["O", "1a", 0.3302, 0.8355, 0.717], ["O", "1a", 0.3328, 0.3343, 0.7129], ["O", "1a", 0.5004, 0.4846, 0.2186], ["O", "1a", 0.497, 0.9854, 0.2152], ["O", "1a", 0.6256, 0.1868, 0.9471], ["O", "1a", 0.6674, 0.6519, 0.4254], ["O", "1a", 0.667, 0.67, 0.9213], ["O", "1a", 0.7165, 0.133, 0.4494], ["O", "1a", 0.8275, 0.329, 0.7163], ["O", "1a", 0.8417, 0.8357, 0.7156]], "relaxed_in": "r²SCAN+U (U = 1.4 eV on Ti and 1 eV on V)", "starting_structure": "a calculated one from the Alexandria database"}, "values": {"electron_mass_mₑ": 3.6, "electron_masses_by_direction_mₑ": {"at 6° from a": 1.5, "at 6° from the normal to the ac plane": 7.1, "along c": "over 50"}, "electron_density_of_states_mass_mₑ": 3.0, "effective_density_of_conduction_states_at_300_K_per_cm3": 1.3e+20, "conduction_bottom_at": "Γ", "distance_to_the_next_conduction_band_of_its_spin_eV": 0.2, "distance_to_the_conduction_bottom_of_the_other_spin_eV": 0.61, "hole_mass_mₑ": 19, "hole_masses_by_direction_mₑ": {"normal to the ac plane": 9.9, "at 12° from [10−1]": 28, "at 13° from [101]": 48}, "hole_density_of_states_mass_mₑ": 11, "effective_density_of_valence_states_at_300_K_per_cm3": 9.7e+20, "valence_top_at": "zone-boundary point k = (0.5, 0.5, 0)", "distance_to_the_next_valence_band_of_its_spin_eV": 0.05, "distance_to_the_valence_top_of_the_other_spin_eV": 2.08}, "ground_state": {"method": "r²SCAN+U", "program": "dft", "energy_above_hull_meV_per_atom": 73, "magnetic_order": "ferromagnetic"}, "notes_on_the_results": {"notes": ["Electrons, whose edge lies at Γ: 1.47 mₑ at 6° from a, 7.09 at 6° from the normal to the ac plane and 200 along c, with a harmonic mean of 3.63. Their density-of-states mass, that of one band with both spins which would hold as many carriers as all their valleys do, is 3.00 mₑ. At the edge's own wavevector, the next band of its spin lies 0.33 eV higher. Among the states within 0.1 eV of the edge, that vertical distance falls to about 0.20 eV. The other spin's edge lies about 0.61 eV higher.", "The gap of these bands, 0.44 eV, is well under HSE06's, 1.42, but HSE06 can overstate the gaps of such compounds, so either may be the nearer.", "The real crystal may be a metal, without these band edges."], "on_the_method": {"known_error": "We have no test on magnets or on bands as narrow as its electrons' and holes', whose masses depend strongly on the functional and the U, and whose real carriers often hop as small polarons."}}, "run_times": {"this_property": ["r²SCAN+U single point with band energies, 6 runs (25 atoms, 168 k-points, spin-polarised): from 41 s (bands at 1 k-point) to 3.4 min (bands at 320 k-points) on 16 vCPUs (AMD EPYC), summing to 13 min.", "BoltzTraP2, band interpolation and Boltzmann transport (25 atoms, 7 bands, 403 irreducible k-points): 7 s on 4 vCPUs (Intel Xeon).", "Together these used 3.4 vCPU-hours."]}}